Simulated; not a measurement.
{"film": "amorphous Ga–Zn oxide (Ga:Zn = 1:5)", "defect": "an oxygen vacancy", "method": "Plane-wave PAW DFT in VASP 6.6.1, with the potentials In_d, Ga_d_GW, Zn, O and H, at 450 eV, in a periodic amorphous cell of about 72 metal atoms, made self-consistent at the one k-point (¼, ¼, ¼). Each run begins with a rough one in PBEsol, which in a charged cell gives a BRMIX warning, as it starts from neutral atoms. Every run is a single point at a structure that r²SCAN relaxed in our DFT code, in a cell that a learned potential had quenched. A defect's structure is a minimum from a search about one site. It needn't be the lowest there, nor its charge the stable one. The cell has one defect for about 100 O, and a uniform background cancels any charge. Its O are matched to the perfect film's by the least movement, which also names any vacant site, and a distance from the defect is from the nearest of that site and its H. r²SCAN and LAK are meta-GGAs, and HSE06 is a screened hybrid. A shift is a core electron's binding energy, as XPS sees it, less its element's mean in the perfect cell. An initial-state shift has no hole, and is that of the depth of r²SCAN's 1s level, for the metals too. A shift with the hole comes from the cost in total energy of taking an electron from one atom's O 1s, In 3d, Ga 2p or Zn 2p shell and out of the cell, while the valence electrons relax, without spin, and the atoms and the other core electrons are held. That cost less the 1s level's depth is set against its mean over eight O, or two atoms of that metal, drawn at random from the perfect cell, and the difference is added to the initial-state shift. A defect's cell is aligned with the perfect one on the levels of the half of the atoms that lie furthest from the defect. The atoms described are any hydroxyl's O, the nearest metal to any H on metal and, where electrons are trapped, the nearby metal or pair of metals whose spheres gain most s electrons in r²SCAN. Beside an H, those must also match the metals that hold the electrons in our DFT code. If that leaves no O or no metal, the most changed one is added, which is that within 4 Å whose 1s level the defect moves most, up or down. In, Ga and Zn count as bonded to O within 2.65, 2.35 and 2.5 Å, and to H within 2.45, 2.2 and 2.25, and H to O within 1.3.", "film's_making": "The film is modelled by 7 cubic, periodic and stoichiometric cells of 150 atoms, with no surface and no hydrogen of their own. A learned potential cooled each from a melt, at 30 K/ps from 1,900 to 700 K, at no pressure. Most compositions were cooled more slowly, but those like this one then tend to crystallise. 1 more of this film's cells was dropped for beginning to crystallise. r²SCAN relaxed the cells to zero pressure, though a cube keeps a shear stress of about 1 GPa, and aged them: it put a vacancy (neutral, and +2) or a proton at each O, or a hydride beside each metal atom, relaxed, undid that and relaxed again, and kept any form that was over 0.04 eV lower with no O–O or metal–metal bond. A wider search can still find lower ones. A sputtered or ALD film isn't made so, and its structure may differ.", "known_errors": "An initial-state shift can have the wrong sign beside a defect: in our first 450 or so defects, r²SCAN's hole added 0.4 to 1.0 eV at a hydroxyl, and took 0.3 to 1.0 eV from a metal with trapped electrons, 0.2 ± 0.1 from a hydride's metal and 0.1 ± 0.2 from an O beside a vacancy. Beside a charged defect that was alone, with no free carriers, the shifts would be roughly 0.2 eV higher for each positive charge and lower for each negative one, which can be 100% of them, and that isn't added. The few drawn atoms leave the zero of the shifts with a hole unsure by about 0.04 eV, or 8% of a shift of 0.5 eV. In five defects' cells, a cutoff of 600 eV or four k-points moved r²SCAN's shifts by at most 0.01 eV, or 2% of their mean size. Between gases, such shifts were within about 5% of those of PySCF with all electrons, though each metal had only two or three gases. No larger cell was tried, and no second code has repeated a film.", "lab_check": "Against hydroxyls' measured O 1s shifts in eight crystalline hydroxides and oxyhydroxides, r²SCAN's were 14% (0.16 eV) off on average, mostly too small, which passes our bar of 25%. LAK's and HSE06's were 12% off. In amorphous InGaZnO₄, ZnGa₂O₄ and ZnAl₂O₄, seven separations of O 1s from a metal's line, less the same in that metal's own oxide, were 92% (0.23 eV) off in r²SCAN, which misses that bar, though the sources themselves scatter by 0.1 to 0.3 eV. The shifts of metal–metal bonds in GaSe and InSe had the right sign and were 33% too small, but are too few for a test. No shift at a vacancy or a hydride was checked.", "series": "XPS shifts: oxygen vacancies in amorphous Ga–Zn oxide (Ga:Zn = 1:5)", "cell": {"name": "cell 1, site 107", "atoms_with_no_defect": "Ga12 Zn60 O78", "side_Å": 12.43, "film's_density_g/cm³": 5.27}, "charge": "0", "metals_about_the_vacant_site_in_the_perfect_film": "Zn4", "atoms_within_4_Å_of_the_defect_or_described_below,_by_their_numbers_in_this_cell,_xyz_in_Å": "the vacant site: 0.00 0.00 0.00; Zn 49: -0.48 -0.02 -1.37; Zn 40: 0.88 -0.65 1.32; Zn 51: 1.04 1.64 -0.23; Zn 26: -1.58 -1.14 0.71; Zn 50: 2.30 -0.85 -1.38; O 148: -0.30 -2.32 1.57; O 107: 2.20 -1.82 0.31; O 99: -0.10 2.51 -1.58; O 114: 0.67 -0.76 -2.80; O 95: -2.28 0.44 -1.90; O 128: 2.73 0.99 -0.79; O 141: 0.46 0.16 3.01; O 120: -2.60 0.02 1.90; Zn 58: -2.09 2.36 -1.32; Zn 18: 0.86 -3.32 0.27; Zn 36: -1.28 0.98 3.13; O 103: -2.71 -2.27 -0.47; O 94: 1.13 3.30 0.76; O 100: 0.07 -3.64 -1.49; Zn 44: -3.65 -0.82 -1.27", "atoms": [{"line": "O 1s of atom 148", "is": "the most changed O within 4 Å", "neighbours_(and_how_many_O_each_metal_has)": "Zn at 1.90 Å (4 O), Zn at 1.94 Å (3 O), Zn at 2.01 Å (4 O), Zn at 2.06 Å (3 O)", "from_the_defect_Å": 2.82, "in_the_perfect_film": "Zn at 1.88 Å (4 O), Zn at 1.97 Å (4 O), Zn at 2.01 Å (4 O), Zn at 2.06 Å (4 O)", "moved_from_there_Å": 0.05, "initial-state_shift_in_r²SCAN_eV": 0.04, "of_which_the_change_from_the_perfect_film_eV": 0.23, "shift_with_the_hole_eV": {"r²SCAN": -0.22, "LAK": -0.26, "HSE06": -0.26}}, {"line": "Zn 2p of atom 49", "is": "a metal with a share of the trapped electrons", "neighbours": "O at 1.93 and 1.98 Å; nearest metal Zn at 2.53 Å", "from_the_defect_Å": 1.45, "in_the_perfect_film": "O at 1.90, 1.94, 1.97 and 2.30 Å; nearest metal Zn at 2.73 Å", "moved_from_there_Å": 0.57, "s_electrons_gained_in_r²SCAN": 0.09, "initial-state_shift_in_r²SCAN_eV": 1.38, "of_which_the_change_from_the_perfect_film_eV": 1.13, "shift_with_the_hole_eV": {"r²SCAN": 0.65, "LAK": 0.63, "HSE06": 0.63}}, {"line": "Zn 2p of atom 26", "is": "a metal with a share of the trapped electrons", "neighbours": "O at 1.94, 1.95 and 1.99 Å; nearest metal Zn at 2.58 Å", "from_the_defect_Å": 2.07, "in_the_perfect_film": "O at 1.97, 1.97, 1.99 and 2.00 Å; nearest metal Zn at 2.71 Å", "moved_from_there_Å": 0.08, "s_electrons_gained_in_r²SCAN": 0.05, "initial-state_shift_in_r²SCAN_eV": 1.01, "of_which_the_change_from_the_perfect_film_eV": 0.89, "shift_with_the_hole_eV": {"r²SCAN": 0.46, "LAK": 0.44, "HSE06": 0.45}}], "other_atoms_within_4_Å": {"columns": "the atom (and its neighbours), its distance from the defect in Å, its initial-state shift in r²SCAN, and the change in that from the perfect film, in eV", "rows": ["Zn 40 (3 O, was 4 O) 1.71 0.95 0.68", "Zn 51 (3 O, was 4 O) 1.96 0.64 0.89", "Zn 50 (4 O) 2.81 0.31 0.15", "O 107 (Zn4) 2.87 0.45 0.05", "O 99 (Zn4, was Zn5) 2.97 -0.12 0.06", "O 114 (GaZn3) 2.97 0.54 0.05", "O 95 (Zn4) 3.00 0.09 0.13", "O 128 (Zn4) 3.01 -0.22 0.14", "O 141 (Zn3) 3.05 -0.19 0.03", "O 120 (GaZn3) 3.22 0.50 0.11", "Zn 58 (4 O) 3.42 -0.26 0.00", "Zn 18 (4 O) 3.44 -0.43 0.05", "Zn 36 (4 O) 3.52 -0.07 0.01", "O 103 (Zn4) 3.57 0.62 0.06", "O 94 (Zn4) 3.57 0.02 0.00", "O 100 (Zn4) 3.94 -0.12 0.01", "Zn 44 (4 O) 3.95 0.06 0.06"]}, "initial-state_shifts_in_r²SCAN_of_the_cell's_77_O": {"mean_change_from_the_perfect_film_of_the_11_within_4_Å_eV": 0.08, "greatest_eV": {"here": 1.11, "at_the_same_sites_in_the_perfect_film": 1.14}, "number_over_+0.8_eV": {"here": 1, "at_the_same_sites_in_the_perfect_film": 1}}, "mean_seconds_for_one_hole_on_16_vCPUs,_with_the_last_two_starting_from_r²SCAN's_orbitals": {"the start in PBEsol": 196, "r²SCAN": 244, "LAK": 273, "HSE06": 2171}, "run_times": ["r²SCAN ground state, with core levels and field gradients, in VASP, 2 runs (149 to 150 atoms): 291 to 415 s each on 16 vCPUs (AMD EPYC, Intel Xeon).", "single points with a core hole in r²SCAN, then LAK, then HSE06, in VASP, 3 runs (149 atoms): 2,352 to 3,576 s each on 16 vCPUs (AMD EPYC, Intel Xeon).", "LAK ground state, with core levels and field gradients, in VASP (149 atoms): 597 s on 16 vCPUs (AMD EPYC).", "HSE06 ground state, with core levels and field gradients, in VASP (149 atoms): 3,121 s on 16 vCPUs (AMD EPYC)."]}